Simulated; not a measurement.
{"formula": "LaGaTe2", "space_group": "P2_1/m", "property": "point defect", "of": {"defect": "Se on Te's site", "site": ["Te", "2e", 0.7043, 0.25, 0.4207]}, "method": {"name": "HSE06 supercell at one k-point, with the atoms held where r²SCAN+rVV10 left them after a search in PBEsol, and corrected for its size", "program": "VASP 6.6.1, with our DFT code for the band gap and the permittivities, and pydefect 0.10.1 for the correction"}, "notes": ["Charges from +2 to −2 were calculated, in a supercell of 48 atoms whose images lie 11.0 Å apart. There, at one mean-value k-point, away from Γ, VASP relaxed 16 defect structures with PBEsol, and then, with r²SCAN+rVV10, the best at each charge that the defect held. A relaxation stops, often at its first step in the second functional, once it is predicted to gain under 4 meV more in the first or 8 meV in the second, and that gain is counted. One that runs out of steps may have up to 50 meV left. The size correction (after Kumagai and Oba) uses a static permittivity of 20 to 39 by axis. Of two sites it is on the one that is lowest at a charge of 0, by 0.02 eV in PBEsol. Its other charges were started only there, and on another site its levels may differ.", "An electron that might trap itself beside it wasn't sought. Only the nearest neighbours are listed, so longer bonds may be left out.", "The remaining notes are on the crystal's structure and ground state.", "The gap in r²SCAN+rVV10 is typically 20 to 30% too narrow, by our tests."], "caution": "Some of these results are doubtful; see the notes after them.", "values": {"host_band_gap_eV": 1.52, "stable_charges": [0], "transition_levels": []}, "structure": {"cell": {"a": 6.293, "b": 4.503, "c": 8.839, "beta": 110.32}, "sites": [["La", "2e", 0.1359, 0.25, 0.2919], ["Ga", "2e", 0.2663, 0.25, 0.8125], ["Te", "2e", 0.7043, 0.25, 0.4207], ["Te", "2e", 0.7241, 0.25, 0.9306]], "relaxed_in": "r²SCAN+rVV10", "starting_structure": "a calculated one from the Alexandria database"}, "ground_state": {"method": "r²SCAN+rVV10", "program": "our DFT code", "energy_above_hull_meV_per_atom": 23, "magnetic_order": "none"}, "notes_on_the_results": {"notes": ["VASP then ran HSE06 on one of the defect's structures and on the perfect cell, with the atoms held. Those are the states that were stable in r²SCAN or might become so, and the hybrid hasn't tested any other charge. The valence-band top is the perfect cell's highest level, moved by r²SCAN's step from its k-point to the true top, and the gap of 1.5 eV is HSE06's by our DFT code. These values leave out spin–orbit coupling, which narrows the ground state's gap by 0.06 eV.", "The defect is neutral at every Fermi level, with no level found in the gap. No positive state was found to be stable in the gap. No negative state was found to be stable in the gap.", "Counting from the valence-band top, the study from r²SCAN+rVV10's energies, in the same gap, has no level in the gap.", "At a charge of 0, it has 2 Ga at 3.04 to 3.09 Å and 4 La at 3.11 to 3.26 Å, where Te had 2 Ga at 3.10 Å and 4 La at 3.28 to 3.36 Å.", "Much of the conduction-band bottom lies on La, whose 4f levels r²SCAN+rVV10 misplaces, so the defect's levels are less sure than usual."], "on_the_method": {"known_error": "This sort of defect wasn't checked systematically, but donors' levels deeper than 0.1 eV were 0.3 eV from measured ones on average, and anion vacancies' 0.5 eV."}}, "run_times": {"this_property": ["Our DFT code, r²SCAN single point, 2 runs (8 atoms): 6 s (36 k-points) and 18 s (160 k-points) on 4 vCPUs (Intel Xeon).", "Our DFT code, r²SCAN single point with band energies, 4 runs (8 atoms, 36 k-points): from 8 s (bands at 20 k-points) to 18 s (bands at 110 k-points) on 4 vCPUs, summing to 52 s.", "Our DFT code, r²SCAN single point with band energies (8 atoms, 36 k-points, bands at 46 k-points): 5 s on 16 vCPUs (AMD EPYC).", "Our DFT code, HSE06 single point with band energies (8 atoms, 72 k-points, bands at 6 k-points): 4.0 min on 16 vCPUs (Intel Xeon).", "Our DFT code, r²SCAN single point with band energies (8 atoms, 96 k-points, bands at 4 k-points): 7 s on 4 vCPUs (AMD EPYC 9R45).", "Our DFT code, r²SCAN DFPT Γ-point phonons, permittivity and Born charges with their ground state (8 atoms, 96 k-points, 288-point k-mesh for the density and further k-points of its own for the field's response): 99 s on 16 vCPUs (AMD EPYC).", "pydefect, finite-size charge corrections, 12 runs: 2 to 5 s each on 4 vCPUs, summing to 37 s.", "Its runs, timed or not, include those on the perfect crystal, and the semilocal search for the defect's structures."]}}